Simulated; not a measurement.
{"material": "amorphous Zr₀.₆Sc₀.₄O₁.₈ on 4H-SiC", "family": "amorphous insulators on GaN and silicon carbide", "design": {"channel": "4H-SiC", "host": "Zr", "guest": "Sc", "share": 0.4, "nitrogen": 0}, "what": "one periodic stack of amorphous Zr₀.₆Sc₀.₄O₁.₈ and 4H-SiC(0001), with two interfaces", "formula": "Sc14Zr21C120H24O75Si120", "method": "Quenched from the melt with the learned potential PET-MAD, and partly relaxed in r²SCAN with the channel's inner planes held. The barriers use this stack's line-up, HSE06 edges for the channel, and dielectric-dependent PBE0 edges for the vibrating glass. The channel is two mirrored halves, whose backs are capped with hydrogen and face each other across a gap.", "check_against_measurements": {"summary": "Barriers for holes were compared with 18 photoemission values from three groups, mostly of simple oxides on GaN. A change of insulator within one group's values was 0.63 eV off, against 1.03 eV for predicting no change, but among the metal oxides alone it was hardly better than predicting no change. Barriers for electrons failed the same check (1.6 eV off, no better than no change), and oxynitrides, the interface's own dipole and the other properties are unchecked.", "properties": {"barrier for holes": {"bar": "missed, with an error in a change of 0.63 eV, where 0.5 was allowed and predicting no change gives 1.03", "least_change_taken_as_resolved": "0.65 eV"}}, "failed": {"barrier for electrons": "an error in a change of 1.63 eV, against a bar of 0.50 and 1.60 for predicting no change"}}, "known_limit": "Against 12 measured cases on GaN and SiC, ten of this method's conduction edges were within about 0.8 eV, as often high as low. MgO's was about 3 eV too low, and that of an oxide of Al and Ti 1.5 eV too high. So a change in the barrier for electrons between insulators was no better than predicting none.", "caveats": ["By our own rule, a cell is partly crystallised if its cations' strongest Bragg peak is over half a perfect crystal's. Glassy ones have 0.15 to 0.4 of it, and some lie between.", "The hybrid's gaps of these glasses can miss those of real films by about 2 eV either way. Silica's is 9.9 eV against a measured 8.9 (Afanas'ev and Stesmans, 2000), and MgO's barriers on GaN are 2.3 eV for holes and 0.1 for electrons, against a measured 1.2 and 2.8 (Supardan and colleagues, 2019)."], "quench_ps": 13.8, "partly_crystallised": false, "strongest_bragg_peak_of_the_cations": 0.359, "barriers_ev": {"electrons": 0.399, "holes": 2.157}, "r2scan_gap_at_one_k_point_ev": 2.089, "largest_force_left_ev_angstrom": 0.075, "structure_from_learned_potential": {"lattice_angstrom": [[9.228, 5.328, 0.0], [-9.228, 5.328, 0.0], [0.0, 0.0, 43.799]], "sites_fractional": [["Si", 0.0026, 0.5051, 0.6242], ["Si", 0.1667, 0.8375, 0.6251], ["Si", 0.0007, 0.0056, 0.626], ["Si", 0.1691, 0.3388, 0.6258], ["Si", 0.3366, 0.673, 0.6244], ["Si", 0.3313, 0.1708, 0.6248], ["Si", 0.5034, 0.5066, 0.6262], ["Si", 0.6665, 0.841, 0.6269], ["Si", 0.4981, 0.003, 0.6265], ["Si", 0.6624, 0.3357, 0.6247], ["Si", 0.8343, 0.6738, 0.6264], ["Si", 0.8338, 0.1735, 0.6263], ["C", 0.1686, 0.6713, 0.6107], ["C", 0.3339, 0.0043, 0.6113], ["C", 0.1656, 0.171, 0.6113], ["C", 0.3352, 0.5043, 0.6115], ["C", 0.5015, 0.8394, 0.6112], ["C", 0.4984, 0.3375, 0.6109], ["C", 0.6682, 0.674, 0.6119], ["C", 0.834, 0.0057, 0.6122], ["C", 0.6656, 0.1692, 0.6117], ["C", 0.8326, 0.5038, 0.612], ["C", 0.0002, 0.8386, 0.6112], ["C", 0.0013, 0.3367, 0.6112], ["Si", 0.167, 0.6675, 0.5679], ["Si", 0.3336, 0.0007, 0.5682], ["Si", 0.1662, 0.1672, 0.5682], ["Si", 0.3337, 0.5005, 0.5683], ["Si", 0.5005, 0.8345, 0.5682], ["Si", 0.4997, 0.3341, 0.568], ["Si", 0.667, 0.6683, 0.5687], ["Si", 0.8333, 0.0007, 0.5687], ["Si", 0.6663, 0.1666, 0.5684], ["Si", 0.833, 0.5008, 0.5684], ["Si", 0.9997, 0.8343, 0.5683], ["Si", 0.0001, 0.3334, 0.5682], ["C", 0.1667, 0.5, 0.5539], ["C", 0.3333, 0.8333, 0.5539], ["C", 0.1667, 1.0, 0.5539], ["C", 0.3333, 0.3333, 0.5539], ["C", 0.5, 0.6667, 0.5539], ["C", 0.5, 0.1667, 0.5539], ["C", 0.6667, 0.5, 0.5539], ["C", 0.8333, 0.8333, 0.5539], ["C", 0.6667, 1.0, 0.5539], ["C", 0.8333, 0.3333, 0.5539], ["C", 0.0, 0.6667, 0.5539], ["C", 0.0, 0.1667, 0.5539], ["Si", 0.1667, 0.5, 0.5107], ["Si", 0.3333, 0.8333, 0.5107], ["Si", 0.1667, 1.0, 0.5107], ["Si", 0.3333, 0.3333, 0.5107], ["Si", 0.5, 0.6667, 0.5107], ["Si", 0.5, 0.1667, 0.5107], ["Si", 0.6667, 0.5, 0.5107], ["Si", 0.8333, 0.8333, 0.5107], ["Si", 0.6667, 1.0, 0.5107], ["Si", 0.8333, 0.3333, 0.5107], ["Si", 0.0, 0.6667, 0.5107], ["Si", 0.0, 0.1667, 0.5107], ["C", 0.1667, 0.6667, 0.4963], ["C", 0.3333, 0.0, 0.4963], ["C", 0.1667, 0.1667, 0.4963], ["C", 0.3333, 0.5, 0.4963], ["C", 0.5, 0.8333, 0.4963], ["C", 0.5, 0.3333, 0.4963], ["C", 0.6667, 0.6667, 0.4963], ["C", 0.8333, 0.0, 0.4963], ["C", 0.6667, 0.1667, 0.4963], ["C", 0.8333, 0.5, 0.4963], ["C", 0.0, 0.8333, 0.4963], ["C", 0.0, 0.3333, 0.4963], ["Si", 0.1667, 0.6667, 0.4532], ["Si", 0.3333, 0.0, 0.4532], ["Si", 0.1667, 0.1667, 0.4532], ["Si", 0.3333, 0.5, 0.4532], ["Si", 0.5, 0.8333, 0.4532], ["Si", 0.5, 0.3333, 0.4532], ["Si", 0.6667, 0.6667, 0.4532], ["Si", 0.8333, 0.0, 0.4532], ["Si", 0.6667, 0.1667, 0.4532], ["Si", 0.8333, 0.5, 0.4532], ["Si", 0.0, 0.8333, 0.4532], ["Si", 0.0, 0.3333, 0.4532], ["C", 1.0, 0.5, 0.439], ["C", 0.1667, 0.8333, 0.439], ["C", 0.0, 0.0, 0.439], ["C", 0.1667, 0.3333, 0.439], ["C", 0.3333, 0.6667, 0.439], ["C", 0.3333, 0.1667, 0.439], ["C", 0.5, 0.5, 0.439], ["C", 0.6667, 0.8333, 0.439], ["C", 0.5, 1.0, 0.439], ["C", 0.6667, 0.3333, 0.439], ["C", 0.8333, 0.6667, 0.439], ["C", 0.8333, 0.1667, 0.439], ["Si", 1.0, 0.5, 0.3957], ["Si", 0.1667, 0.8333, 0.3957], ["Si", 0.0, 0.0, 0.3957], ["Si", 0.1667, 0.3333, 0.3957], ["Si", 0.3333, 0.6667, 0.3957], ["Si", 0.3333, 0.1667, 0.3957], ["Si", 0.5, 0.5, 0.3957], ["Si", 0.6667, 0.8333, 0.3957], ["Si", 0.5, 1.0, 0.3957], ["Si", 0.6667, 0.3333, 0.3957], ["Si", 0.8333, 0.6667, 0.3957], ["Si", 0.8333, 0.1667, 0.3957], ["C", 0.1667, 0.6667, 0.3813], ["C", 0.3333, 0.0, 0.3813], ["C", 0.1667, 0.1667, 0.3813], ["C", 0.3333, 0.5, 0.3813], ["C", 0.5, 0.8333, 0.3813], ["C", 0.5, 0.3333, 0.3813], ["C", 0.6667, 0.6667, 0.3813], ["C", 0.8333, 0.0, 0.3813], ["C", 0.6667, 0.1667, 0.3813], ["C", 0.8333, 0.5, 0.3813], ["C", 0.0, 0.8333, 0.3813], ["C", 0.0, 0.3333, 0.3813], ["H", 0.1667, 0.6667, 0.3569], ["H", 0.3333, 0.0, 0.3569], ["H", 0.1667, 0.1667, 0.3569], ["H", 0.3333, 0.5, 0.3569], ["H", 0.5, 0.8333, 0.3569], ["H", 0.5, 0.3333, 0.3569], ["H", 0.6667, 0.6667, 0.3569], ["H", 0.8333, 0.0, 0.3569], ["H", 0.6667, 0.1667, 0.3569], ["H", 0.8333, 0.5, 0.3569], ["H", 0.0, 0.8333, 0.3569], ["H", 0.0, 0.3333, 0.3569], ["Si", 0.0001, 0.5032, 0.9992], ["Si", 0.1683, 0.836, 0.0], ["Si", 0.9991, 0.0001, 0.9989], ["Si", 0.1676, 0.3327, 0.9997], ["Si", 0.3303, 0.6659, 0.9992], ["Si", 0.334, 0.1673, 0.001], ["Si", 0.4992, 0.5042, 0.9981], ["Si", 0.6679, 0.8352, 0.999], ["Si", 0.5023, 0.0007, 0.9994], ["Si", 0.6626, 0.3304, 0.9993], ["Si", 0.8361, 0.6667, 0.9991], ["Si", 0.8317, 0.1686, 0.9988], ["C", 0.1657, 0.6677, 0.0141], ["C", 0.3358, 0.0012, 0.0141], ["C", 0.1659, 0.1661, 0.0142], ["C", 0.3324, 0.5004, 0.0141], ["C", 0.4995, 0.8326, 0.0132], ["C", 0.4998, 0.3367, 0.0134], ["C", 0.6684, 0.6681, 0.0129], ["C", 0.8333, 0.0022, 0.0135], ["C", 0.6661, 0.167, 0.0145], ["C", 0.8314, 0.4982, 0.0135], ["C", 0.0002, 0.8343, 0.014], ["C", 0.0005, 0.3351, 0.0127], ["Si", 0.1663, 0.6666, 0.0573], ["Si", 0.3339, 0.0001, 0.0574], ["Si", 0.1663, 0.1665, 0.0574], ["Si", 0.3332, 0.5, 0.0572], ["Si", 0.5, 0.8332, 0.057], ["Si", 0.5002, 0.3344, 0.0571], ["Si", 0.667, 0.6669, 0.0568], ["Si", 0.8332, 0.0004, 0.057], ["Si", 0.6666, 0.1666, 0.0574], ["Si", 0.8329, 0.4996, 0.0571], ["Si", 0.9998, 0.8335, 0.0572], ["Si", 0.0001, 0.3337, 0.0569], ["C", 0.1667, 0.5, 0.0717], ["C", 0.3333, 0.8333, 0.0717], ["C", 0.1667, 1.0, 0.0717], ["C", 0.3333, 0.3333, 0.0717], ["C", 0.5, 0.6667, 0.0717], ["C", 0.5, 0.1667, 0.0717], ["C", 0.6667, 0.5, 0.0717], ["C", 0.8333, 0.8333, 0.0717], ["C", 0.6667, 1.0, 0.0717], ["C", 0.8333, 0.3333, 0.0717], ["C", 0.0, 0.6667, 0.0717], ["C", 0.0, 0.1667, 0.0717], ["Si", 0.1667, 0.5, 0.115], ["Si", 0.3333, 0.8333, 0.115], ["Si", 0.1667, 1.0, 0.115], ["Si", 0.3333, 0.3333, 0.115], ["Si", 0.5, 0.6667, 0.115], ["Si", 0.5, 0.1667, 0.115], ["Si", 0.6667, 0.5, 0.115], ["Si", 0.8333, 0.8333, 0.115], ["Si", 0.6667, 1.0, 0.115], ["Si", 0.8333, 0.3333, 0.115], ["Si", 0.0, 0.6667, 0.115], ["Si", 0.0, 0.1667, 0.115], ["C", 0.1667, 0.6667, 0.1294], ["C", 0.3333, 0.0, 0.1294], ["C", 0.1667, 0.1667, 0.1294], ["C", 0.3333, 0.5, 0.1294], ["C", 0.5, 0.8333, 0.1294], ["C", 0.5, 0.3333, 0.1294], ["C", 0.6667, 0.6667, 0.1294], ["C", 0.8333, 0.0, 0.1294], ["C", 0.6667, 0.1667, 0.1294], ["C", 0.8333, 0.5, 0.1294], ["C", 0.0, 0.8333, 0.1294], ["C", 0.0, 0.3333, 0.1294], ["Si", 0.1667, 0.6667, 0.1725], ["Si", 0.3333, 0.0, 0.1725], ["Si", 0.1667, 0.1667, 0.1725], ["Si", 0.3333, 0.5, 0.1725], ["Si", 0.5, 0.8333, 0.1725], ["Si", 0.5, 0.3333, 0.1725], ["Si", 0.6667, 0.6667, 0.1725], ["Si", 0.8333, 0.0, 0.1725], ["Si", 0.6667, 0.1667, 0.1725], ["Si", 0.8333, 0.5, 0.1725], ["Si", 0.0, 0.8333, 0.1725], ["Si", 0.0, 0.3333, 0.1725], ["C", 1.0, 0.5, 0.1867], ["C", 0.1667, 0.8333, 0.1867], ["C", 0.0, 0.0, 0.1867], ["C", 0.1667, 0.3333, 0.1867], ["C", 0.3333, 0.6667, 0.1867], ["C", 0.3333, 0.1667, 0.1867], ["C", 0.5, 0.5, 0.1867], ["C", 0.6667, 0.8333, 0.1867], ["C", 0.5, 1.0, 0.1867], ["C", 0.6667, 0.3333, 0.1867], ["C", 0.8333, 0.6667, 0.1867], ["C", 0.8333, 0.1667, 0.1867], ["Si", 1.0, 0.5, 0.2299], ["Si", 0.1667, 0.8333, 0.2299], ["Si", 0.0, 0.0, 0.2299], ["Si", 0.1667, 0.3333, 0.2299], ["Si", 0.3333, 0.6667, 0.2299], ["Si", 0.3333, 0.1667, 0.2299], ["Si", 0.5, 0.5, 0.2299], ["Si", 0.6667, 0.8333, 0.2299], ["Si", 0.5, 1.0, 0.2299], ["Si", 0.6667, 0.3333, 0.2299], ["Si", 0.8333, 0.6667, 0.2299], ["Si", 0.8333, 0.1667, 0.2299], ["C", 0.1667, 0.6667, 0.2443], ["C", 0.3333, 0.0, 0.2443], ["C", 0.1667, 0.1667, 0.2443], ["C", 0.3333, 0.5, 0.2443], ["C", 0.5, 0.8333, 0.2443], ["C", 0.5, 0.3333, 0.2443], ["C", 0.6667, 0.6667, 0.2443], ["C", 0.8333, 0.0, 0.2443], ["C", 0.6667, 0.1667, 0.2443], ["C", 0.8333, 0.5, 0.2443], ["C", 0.0, 0.8333, 0.2443], ["C", 0.0, 0.3333, 0.2443], ["H", 0.1667, 0.6667, 0.2688], ["H", 0.3333, 0.0, 0.2688], ["H", 0.1667, 0.1667, 0.2688], ["H", 0.3333, 0.5, 0.2688], ["H", 0.5, 0.8333, 0.2688], ["H", 0.5, 0.3333, 0.2688], ["H", 0.6667, 0.6667, 0.2688], ["H", 0.8333, 0.0, 0.2688], ["H", 0.6667, 0.1667, 0.2688], ["H", 0.8333, 0.5, 0.2688], ["H", 0.0, 0.8333, 0.2688], ["H", 0.0, 0.3333, 0.2688], ["O", 0.6516, 0.3141, 0.9616], ["O", 0.186, 0.7428, 0.8953], ["O", 0.6746, 0.8875, 0.8364], ["Sc", 0.2111, 0.2275, 0.6997], ["Zr", 0.6105, 0.1456, 0.7604], ["Zr", 0.1929, 0.5267, 0.692], ["O", 0.5516, 0.5607, 0.8442], ["O", 0.4225, 0.9976, 0.7281], ["Sc", 0.1722, 0.1546, 0.9377], ["Sc", 0.6679, 0.1946, 0.8705], ["Zr", 0.6088, 0.5287, 0.7044], ["O", 0.5849, 0.2827, 0.9026], ["O", 0.3175, 0.6519, 0.9619], ["O", 0.0101, 0.4476, 0.7163], ["O", 0.6717, 0.9569, 0.7241], ["O", 0.7057, 0.6094, 0.7547], ["O", 0.2707, 0.0406, 0.9031], ["O", 0.0101, 0.5011, 0.6615], ["O", 0.1758, 0.3912, 0.8487], ["Zr", 0.368, 0.5721, 0.7567], ["Zr", 0.0035, 0.2596, 0.8809], ["O", 0.0469, 0.0804, 0.8379], ["O", 0.6515, 0.3273, 0.6623], ["Sc", 0.3784, 0.1006, 0.8147], ["Sc", 0.5842, 0.4466, 0.8097], ["Sc", 0.4915, 0.8304, 0.6977], ["O", 0.4881, 0.0003, 0.6644], ["O", 0.6764, 0.8441, 0.9611], ["O", 0.4042, 0.9592, 0.7838], ["O", 0.1762, 0.3264, 0.9615], ["O", 0.8492, 0.1985, 0.8465], ["O", 0.8042, 0.5574, 0.8053], ["Zr", 0.0171, 0.3333, 0.7543], ["Zr", 0.0442, 0.6956, 0.9308], ["Sc", 0.6786, 0.0052, 0.9327], ["O", 0.1786, 0.348, 0.6637], ["O", 0.6976, 0.0562, 0.7876], ["O", 0.2164, 0.9514, 0.8434], ["Zr", 0.8251, 0.3707, 0.6918], ["Sc", 0.8235, 0.3586, 0.9352], ["O", 0.5137, 0.0068, 0.9615], ["O", 0.8484, 0.668, 0.9614], ["O", 0.6478, 0.6036, 0.8986], ["O", 0.1587, 0.8361, 0.6619], ["O", 0.3819, 0.4285, 0.7866], ["Zr", 0.2191, 0.2955, 0.8164], ["O", 0.4017, 0.6348, 0.896], ["O", 0.5443, 0.2564, 0.7849], ["O", 0.9314, 0.7847, 0.85], ["Zr", 0.879, 0.5794, 0.7624], ["O", 0.9932, 0.5112, 0.9609], ["O", 0.7217, 0.8833, 0.902], ["O", 0.8666, 0.9023, 0.7875], ["O", 0.0477, 0.1155, 0.8989], ["Zr", 0.013, 0.8331, 0.6923], ["O", 0.5195, 0.7538, 0.7784], ["Zr", 0.452, 0.139, 0.6943], ["O", 0.999, 0.1786, 0.7195], ["O", 0.5109, 0.0536, 0.8407], ["O", 0.312, 0.6907, 0.721], ["O", 0.0038, 0.0057, 0.9616], ["Zr", 0.3262, 0.5065, 0.9341], ["O", 0.7919, 0.5144, 0.713], ["O", 0.3826, 0.7618, 0.8474], ["Sc", 0.0287, 0.8853, 0.8098], ["O", 0.842, 0.6853, 0.6637], ["O", 0.3245, 0.1716, 0.662], ["O", 0.6705, 0.3836, 0.8501], ["Zr", 0.8735, 0.571, 0.8563], ["Zr", 0.2224, 0.9156, 0.7528], ["O", 0.17, 0.8337, 0.9627], ["O", 0.3828, 0.274, 0.8371], ["O", 0.6571, 0.2125, 0.7149], ["O", 0.2466, 0.4117, 0.7226], ["Sc", 0.7164, 0.8079, 0.7532], ["O", 0.2011, 0.0319, 0.714], ["O", 0.3401, 0.3416, 0.9088], ["O", 0.0316, 0.2183, 0.7898], ["O", 0.5306, 0.016, 0.9014], ["O", 0.6641, 0.8615, 0.6642], ["O", 0.0629, 0.7577, 0.7822], ["O", 0.8854, 0.522, 0.9032], ["O", 0.1716, 0.5135, 0.7725], ["Zr", 0.5104, 0.4008, 0.8811], ["O", 0.5185, 0.5152, 0.663], ["O", 0.3343, 0.1629, 0.9632], ["O", 0.4915, 0.5176, 0.9608], ["O", 0.8566, 0.8588, 0.7152], ["Sc", 0.4615, 0.1302, 0.9337], ["O", 0.0009, 0.0109, 0.6642], ["Zr", 0.8571, 0.0569, 0.8156], ["Zr", 0.0808, 0.9627, 0.8772], ["Sc", 0.3504, 0.9224, 0.8758], ["O", 0.8135, 0.2109, 0.9041], ["O", 0.2073, 0.0498, 0.784], ["Sc", 0.7701, 0.7583, 0.9315], ["O", 0.9671, 0.8175, 0.9106], ["O", 0.835, 0.1831, 0.6641], ["O", 0.1203, 0.438, 0.9057], ["O", 0.3434, 0.6795, 0.6619], ["O", 0.0306, 0.5458, 0.846], ["O", 0.0529, 0.7447, 0.7275], ["O", 0.8362, 0.3506, 0.7625], ["Sc", 0.2078, 0.5891, 0.8704], ["Zr", 0.5854, 0.7324, 0.8718], ["O", 0.5381, 0.6606, 0.7204], ["Zr", 0.5052, 0.88, 0.8123], ["Zr", 0.8373, 0.0212, 0.695], ["O", 0.8222, 0.1748, 0.9612], ["O", 0.4515, 0.3214, 0.7117]]}, "structure_after_r2scan": {"lattice_angstrom": [[9.228, 5.328, 0.0], [-9.228, 5.328, 0.0], [0.0, 0.0, 43.799]], "sites_fractional": [["Si", 0.0006, 0.5014, 0.6251], ["Si", 0.1653, 0.8342, 0.6254], ["Si", 0.9995, 0.0014, 0.6266], ["Si", 0.167, 0.3352, 0.6256], ["Si", 0.3336, 0.6702, 0.6245], ["Si", 0.3298, 0.1671, 0.6247], ["Si", 0.499, 0.5025, 0.6253], ["Si", 0.6634, 0.8363, 0.627], ["Si", 0.4968, 0.0007, 0.6259], ["Si", 0.6631, 0.3354, 0.6256], ["Si", 0.8316, 0.6686, 0.6268], ["Si", 0.8323, 0.1695, 0.6273], ["C", 0.1659, 0.668, 0.611], ["C", 0.332, 0.0011, 0.6112], ["C", 0.1639, 0.1676, 0.6115], ["C", 0.3323, 0.5019, 0.6112], ["C", 0.4996, 0.8363, 0.6113], ["C", 0.4977, 0.3344, 0.6112], ["C", 0.6663, 0.6704, 0.6121], ["C", 0.8325, 0.0023, 0.6129], ["C", 0.6653, 0.1683, 0.6124], ["C", 0.8323, 0.5016, 0.6121], ["C", 0.9982, 0.8348, 0.6118], ["C", 0.9991, 0.3335, 0.6117], ["Si", 0.1664, 0.6668, 0.5681], ["Si", 0.3332, 1.0, 0.5682], ["Si", 0.1657, 0.1666, 0.5682], ["Si", 0.333, 0.5001, 0.5681], ["Si", 0.5001, 0.8339, 0.5682], ["Si", 0.4997, 0.3334, 0.5681], ["Si", 0.6669, 0.6678, 0.5687], ["Si", 0.8332, 0.0004, 0.5689], ["Si", 0.6665, 0.1668, 0.5687], ["Si", 0.8331, 0.5004, 0.5685], ["Si", 0.9993, 0.8335, 0.5685], ["Si", 0.9996, 0.3328, 0.5684], ["C", 0.1667, 0.5, 0.5539], ["C", 0.3333, 0.8333, 0.5539], ["C", 0.1667, 1.0, 0.5539], ["C", 0.3333, 0.3333, 0.5539], ["C", 0.5, 0.6667, 0.5539], ["C", 0.5, 0.1667, 0.5539], ["C", 0.6667, 0.5, 0.5539], ["C", 0.8333, 0.8333, 0.5539], ["C", 0.6667, 1.0, 0.5539], ["C", 0.8333, 0.3333, 0.5539], ["C", 0.0, 0.6667, 0.5539], ["C", 0.0, 0.1667, 0.5539], ["Si", 0.1667, 0.5, 0.5107], ["Si", 0.3333, 0.8333, 0.5107], ["Si", 0.1667, 1.0, 0.5107], ["Si", 0.3333, 0.3333, 0.5107], ["Si", 0.5, 0.6667, 0.5107], ["Si", 0.5, 0.1667, 0.5107], ["Si", 0.6667, 0.5, 0.5107], ["Si", 0.8333, 0.8333, 0.5107], ["Si", 0.6667, 1.0, 0.5107], ["Si", 0.8333, 0.3333, 0.5107], ["Si", 0.0, 0.6667, 0.5107], ["Si", 0.0, 0.1667, 0.5107], ["C", 0.1667, 0.6667, 0.4963], ["C", 0.3333, 0.0, 0.4963], ["C", 0.1667, 0.1667, 0.4963], ["C", 0.3333, 0.5, 0.4963], ["C", 0.5, 0.8333, 0.4963], ["C", 0.5, 0.3333, 0.4963], ["C", 0.6667, 0.6667, 0.4963], ["C", 0.8333, 0.0, 0.4963], ["C", 0.6667, 0.1667, 0.4963], ["C", 0.8333, 0.5, 0.4963], ["C", 0.0, 0.8333, 0.4963], ["C", 0.0, 0.3333, 0.4963], ["Si", 0.1667, 0.6667, 0.4532], ["Si", 0.3333, 0.0, 0.4532], ["Si", 0.1667, 0.1667, 0.4532], ["Si", 0.3333, 0.5, 0.4532], ["Si", 0.5, 0.8333, 0.4532], ["Si", 0.5, 0.3333, 0.4532], ["Si", 0.6667, 0.6667, 0.4532], ["Si", 0.8333, 0.0, 0.4532], ["Si", 0.6667, 0.1667, 0.4532], ["Si", 0.8333, 0.5, 0.4532], ["Si", 0.0, 0.8333, 0.4532], ["Si", 0.0, 0.3333, 0.4532], ["C", 1.0, 0.5, 0.439], ["C", 0.1667, 0.8333, 0.439], ["C", 0.0, 0.0, 0.439], ["C", 0.1667, 0.3333, 0.439], ["C", 0.3333, 0.6667, 0.439], ["C", 0.3333, 0.1667, 0.439], ["C", 0.5, 0.5, 0.439], ["C", 0.6667, 0.8333, 0.439], ["C", 0.5, 1.0, 0.439], ["C", 0.6667, 0.3333, 0.439], ["C", 0.8333, 0.6667, 0.439], ["C", 0.8333, 0.1667, 0.439], ["Si", 1.0, 0.5, 0.3957], ["Si", 0.1667, 0.8333, 0.3957], ["Si", 0.0, 0.0, 0.3957], ["Si", 0.1667, 0.3333, 0.3957], ["Si", 0.3333, 0.6667, 0.3957], ["Si", 0.3333, 0.1667, 0.3957], ["Si", 0.5, 0.5, 0.3957], ["Si", 0.6667, 0.8333, 0.3957], ["Si", 0.5, 1.0, 0.3957], ["Si", 0.6667, 0.3333, 0.3957], ["Si", 0.8333, 0.6667, 0.3957], ["Si", 0.8333, 0.1667, 0.3957], ["C", 0.1667, 0.6667, 0.3813], ["C", 0.3333, 0.0, 0.3813], ["C", 0.1667, 0.1667, 0.3813], ["C", 0.3333, 0.5, 0.3813], ["C", 0.5, 0.8333, 0.3813], ["C", 0.5, 0.3333, 0.3813], ["C", 0.6667, 0.6667, 0.3813], ["C", 0.8333, 0.0, 0.3813], ["C", 0.6667, 0.1667, 0.3813], ["C", 0.8333, 0.5, 0.3813], ["C", 0.0, 0.8333, 0.3813], ["C", 0.0, 0.3333, 0.3813], ["H", 0.1667, 0.6667, 0.3569], ["H", 0.3333, 0.0, 0.3569], ["H", 0.1667, 0.1667, 0.3569], ["H", 0.3333, 0.5, 0.3569], ["H", 0.5, 0.8333, 0.3569], ["H", 0.5, 0.3333, 0.3569], ["H", 0.6667, 0.6667, 0.3569], ["H", 0.8333, 0.0, 0.3569], ["H", 0.6667, 0.1667, 0.3569], ["H", 0.8333, 0.5, 0.3569], ["H", 0.0, 0.8333, 0.3569], ["H", 0.0, 0.3333, 0.3569], ["Si", 0.0002, 0.4996, 0.9996], ["Si", 0.1689, 0.8324, 0.0002], ["Si", 0.0007, 0.9985, 0.9996], ["Si", 0.1695, 0.3297, 0.0002], ["Si", 0.3313, 0.662, 0.9993], ["Si", 0.3342, 0.1637, 0.001], ["Si", 0.5017, 0.5016, 0.9991], ["Si", 0.6696, 0.8322, 0.9995], ["Si", 0.5035, 0.9977, 0.9998], ["Si", 0.6634, 0.3278, 0.9999], ["Si", 0.8375, 0.6644, 0.9998], ["Si", 0.8319, 0.165, 0.9994], ["C", 0.1667, 0.6647, 0.0141], ["C", 0.3364, 0.9981, 0.0142], ["C", 0.1675, 0.1639, 0.0147], ["C", 0.3339, 0.4979, 0.0144], ["C", 0.5004, 0.8295, 0.0133], ["C", 0.4999, 0.3334, 0.0137], ["C", 0.6701, 0.6661, 0.0135], ["C", 0.8342, 0.9997, 0.0139], ["C", 0.6668, 0.1645, 0.0148], ["C", 0.8323, 0.4959, 0.014], ["C", 0.0017, 0.8325, 0.0142], ["C", 0.0016, 0.3323, 0.0128], ["Si", 0.1665, 0.666, 0.0572], ["Si", 0.334, 0.9995, 0.0574], ["Si", 0.1667, 0.1661, 0.0575], ["Si", 0.3334, 0.4995, 0.0573], ["Si", 0.5, 0.8325, 0.0569], ["Si", 0.5, 0.3336, 0.0571], ["Si", 0.6673, 0.6666, 0.057], ["Si", 0.8333, 1.0, 0.0571], ["Si", 0.6666, 0.1661, 0.0575], ["Si", 0.8329, 0.4991, 0.0572], ["Si", 0.0002, 0.8333, 0.0572], ["Si", 0.0002, 0.3332, 0.0569], ["C", 0.1667, 0.5, 0.0717], ["C", 0.3333, 0.8333, 0.0717], ["C", 0.1667, 1.0, 0.0717], ["C", 0.3333, 0.3333, 0.0717], ["C", 0.5, 0.6667, 0.0717], ["C", 0.5, 0.1667, 0.0717], ["C", 0.6667, 0.5, 0.0717], ["C", 0.8333, 0.8333, 0.0717], ["C", 0.6667, 1.0, 0.0717], ["C", 0.8333, 0.3333, 0.0717], ["C", 0.0, 0.6667, 0.0717], ["C", 0.0, 0.1667, 0.0717], ["Si", 0.1667, 0.5, 0.115], ["Si", 0.3333, 0.8333, 0.115], ["Si", 0.1667, 1.0, 0.115], ["Si", 0.3333, 0.3333, 0.115], ["Si", 0.5, 0.6667, 0.115], ["Si", 0.5, 0.1667, 0.115], ["Si", 0.6667, 0.5, 0.115], ["Si", 0.8333, 0.8333, 0.115], ["Si", 0.6667, 1.0, 0.115], ["Si", 0.8333, 0.3333, 0.115], ["Si", 0.0, 0.6667, 0.115], ["Si", 0.0, 0.1667, 0.115], ["C", 0.1667, 0.6667, 0.1294], ["C", 0.3333, 0.0, 0.1294], ["C", 0.1667, 0.1667, 0.1294], ["C", 0.3333, 0.5, 0.1294], ["C", 0.5, 0.8333, 0.1294], ["C", 0.5, 0.3333, 0.1294], ["C", 0.6667, 0.6667, 0.1294], ["C", 0.8333, 0.0, 0.1294], ["C", 0.6667, 0.1667, 0.1294], ["C", 0.8333, 0.5, 0.1294], ["C", 0.0, 0.8333, 0.1294], ["C", 0.0, 0.3333, 0.1294], ["Si", 0.1667, 0.6667, 0.1725], ["Si", 0.3333, 0.0, 0.1725], ["Si", 0.1667, 0.1667, 0.1725], ["Si", 0.3333, 0.5, 0.1725], ["Si", 0.5, 0.8333, 0.1725], ["Si", 0.5, 0.3333, 0.1725], ["Si", 0.6667, 0.6667, 0.1725], ["Si", 0.8333, 0.0, 0.1725], ["Si", 0.6667, 0.1667, 0.1725], ["Si", 0.8333, 0.5, 0.1725], ["Si", 0.0, 0.8333, 0.1725], ["Si", 0.0, 0.3333, 0.1725], ["C", 1.0, 0.5, 0.1867], ["C", 0.1667, 0.8333, 0.1867], ["C", 0.0, 0.0, 0.1867], ["C", 0.1667, 0.3333, 0.1867], ["C", 0.3333, 0.6667, 0.1867], ["C", 0.3333, 0.1667, 0.1867], ["C", 0.5, 0.5, 0.1867], ["C", 0.6667, 0.8333, 0.1867], ["C", 0.5, 1.0, 0.1867], ["C", 0.6667, 0.3333, 0.1867], ["C", 0.8333, 0.6667, 0.1867], ["C", 0.8333, 0.1667, 0.1867], ["Si", 1.0, 0.5, 0.2299], ["Si", 0.1667, 0.8333, 0.2299], ["Si", 0.0, 0.0, 0.2299], ["Si", 0.1667, 0.3333, 0.2299], ["Si", 0.3333, 0.6667, 0.2299], ["Si", 0.3333, 0.1667, 0.2299], ["Si", 0.5, 0.5, 0.2299], ["Si", 0.6667, 0.8333, 0.2299], ["Si", 0.5, 1.0, 0.2299], ["Si", 0.6667, 0.3333, 0.2299], ["Si", 0.8333, 0.6667, 0.2299], ["Si", 0.8333, 0.1667, 0.2299], ["C", 0.1667, 0.6667, 0.2443], ["C", 0.3333, 0.0, 0.2443], ["C", 0.1667, 0.1667, 0.2443], ["C", 0.3333, 0.5, 0.2443], ["C", 0.5, 0.8333, 0.2443], ["C", 0.5, 0.3333, 0.2443], ["C", 0.6667, 0.6667, 0.2443], ["C", 0.8333, 0.0, 0.2443], ["C", 0.6667, 0.1667, 0.2443], ["C", 0.8333, 0.5, 0.2443], ["C", 0.0, 0.8333, 0.2443], ["C", 0.0, 0.3333, 0.2443], ["H", 0.1667, 0.6667, 0.2688], ["H", 0.3333, 0.0, 0.2688], ["H", 0.1667, 0.1667, 0.2688], ["H", 0.3333, 0.5, 0.2688], ["H", 0.5, 0.8333, 0.2688], ["H", 0.5, 0.3333, 0.2688], ["H", 0.6667, 0.6667, 0.2688], ["H", 0.8333, 0.0, 0.2688], ["H", 0.6667, 0.1667, 0.2688], ["H", 0.8333, 0.5, 0.2688], ["H", 0.0, 0.8333, 0.2688], ["H", 0.0, 0.3333, 0.2688], ["O", 0.6528, 0.3108, 0.9625], ["O", 0.1825, 0.7212, 0.894], ["O", 0.6782, 0.8652, 0.8355], ["Sc", 0.2, 0.2075, 0.6978], ["Zr", 0.6211, 0.1275, 0.7599], ["Zr", 0.1936, 0.5147, 0.6917], ["O", 0.5665, 0.5432, 0.8431], ["O", 0.4121, 0.9642, 0.7247], ["Sc", 0.1703, 0.1491, 0.9372], ["Sc", 0.6686, 0.1724, 0.8707], ["Zr", 0.6097, 0.5024, 0.6988], ["O", 0.5855, 0.2644, 0.9032], ["O", 0.32, 0.6432, 0.9621], ["O", 0.015, 0.4404, 0.7176], ["O", 0.6622, 0.9393, 0.7241], ["O", 0.7228, 0.5878, 0.7679], ["O", 0.2707, 0.0208, 0.9031], ["O", 0.0059, 0.4941, 0.6627], ["O", 0.1937, 0.3702, 0.849], ["Zr", 0.376, 0.5448, 0.7566], ["Zr", 0.0062, 0.2563, 0.8798], ["O", 0.0502, 0.053, 0.8367], ["O", 0.6585, 0.3378, 0.6637], ["Sc", 0.3887, 0.0839, 0.8146], ["Sc", 0.6091, 0.4397, 0.8076], ["Sc", 0.4805, 0.8363, 0.6967], ["O", 0.4872, 0.9976, 0.6639], ["O", 0.6798, 0.8382, 0.9617], ["O", 0.4118, 0.9425, 0.7824], ["O", 0.1827, 0.3217, 0.9623], ["O", 0.8439, 0.1647, 0.8472], ["O", 0.8366, 0.5156, 0.8081], ["Zr", 0.0293, 0.3125, 0.7535], ["Zr", 0.0453, 0.6876, 0.931], ["Sc", 0.6804, 0.9948, 0.9329], ["O", 0.1749, 0.3403, 0.6637], ["O", 0.7008, 0.0329, 0.7875], ["O", 0.224, 0.935, 0.8435], ["Zr", 0.8261, 0.3562, 0.6938], ["Sc", 0.8193, 0.3477, 0.9359], ["O", 0.5149, 0.0007, 0.962], ["O", 0.8501, 0.6643, 0.9623], ["O", 0.6465, 0.5859, 0.8987], ["O", 0.159, 0.8314, 0.6624], ["O", 0.3903, 0.4047, 0.7867], ["Zr", 0.2276, 0.2715, 0.8161], ["O", 0.409, 0.6234, 0.8961], ["O", 0.5583, 0.2383, 0.7856], ["O", 0.9452, 0.7571, 0.8507], ["Zr", 0.8931, 0.556, 0.7644], ["O", 0.9911, 0.5039, 0.9614], ["O", 0.7173, 0.8652, 0.9021], ["O", 0.8728, 0.8795, 0.7887], ["O", 0.0531, 0.1087, 0.8971], ["Zr", 0.0109, 0.8184, 0.6928], ["O", 0.5236, 0.7266, 0.779], ["Zr", 0.4393, 0.1218, 0.6947], ["O", 0.9938, 0.1559, 0.719], ["O", 0.5135, 0.0298, 0.8406], ["O", 0.3295, 0.6688, 0.7211], ["O", 0.0075, 0.0066, 0.9624], ["Zr", 0.334, 0.4984, 0.9347], ["O", 0.7897, 0.4983, 0.7162], ["O", 0.3857, 0.7406, 0.8466], ["Sc", 0.0369, 0.8661, 0.8109], ["O", 0.833, 0.6711, 0.6646], ["O", 0.3196, 0.1618, 0.662], ["O", 0.6774, 0.3641, 0.8517], ["Zr", 0.8813, 0.5404, 0.8574], ["Zr", 0.2262, 0.8998, 0.753], ["O", 0.1702, 0.8263, 0.9629], ["O", 0.3887, 0.2509, 0.8381], ["O", 0.6467, 0.1963, 0.7145], ["O", 0.2369, 0.3872, 0.7228], ["Sc", 0.7206, 0.7734, 0.7559], ["O", 0.2015, 0.0208, 0.7146], ["O", 0.3509, 0.3294, 0.9104], ["O", 0.0365, 0.1993, 0.7897], ["O", 0.5302, 0.9994, 0.9019], ["O", 0.6579, 0.8514, 0.6646], ["O", 0.0755, 0.7402, 0.7827], ["O", 0.882, 0.5143, 0.9053], ["O", 0.1799, 0.4914, 0.7733], ["Zr", 0.5123, 0.3815, 0.8804], ["O", 0.502, 0.5058, 0.6622], ["O", 0.3315, 0.1538, 0.9633], ["O", 0.5001, 0.5162, 0.9618], ["O", 0.8553, 0.8424, 0.7168], ["Sc", 0.4545, 0.1141, 0.9335], ["O", 0.0004, 0.0017, 0.6652], ["Zr", 0.8627, 0.0371, 0.8151], ["Zr", 0.0838, 0.9481, 0.8774], ["Sc", 0.3517, 0.9016, 0.8752], ["O", 0.8176, 0.2024, 0.9044], ["O", 0.2152, 0.0335, 0.7847], ["Sc", 0.7629, 0.7395, 0.9315], ["O", 0.9678, 0.8112, 0.9117], ["O", 0.8316, 0.1742, 0.6655], ["O", 0.1347, 0.4237, 0.9073], ["O", 0.3365, 0.676, 0.6621], ["O", 0.013, 0.4662, 0.8556], ["O", 0.0588, 0.7327, 0.7271], ["O", 0.8395, 0.3178, 0.7611], ["Sc", 0.2196, 0.5694, 0.8712], ["Zr", 0.5907, 0.714, 0.8708], ["O", 0.5558, 0.6149, 0.7256], ["Zr", 0.51, 0.8587, 0.8114], ["Zr", 0.8264, 0.998, 0.6954], ["O", 0.8202, 0.1672, 0.9618], ["O", 0.4478, 0.3047, 0.7112]]}, "definitions": "The barrier for holes is the channel's valence edge less the insulator's, and that for electrons is the insulator's conduction edge less the channel's. By our own rule, the glass's valence edge passes over one filled level for every 20 anions, which in oxides usually puts it 0.2 to 0.7 eV under the highest, and with nitrogen can put it further. Its conduction edge passes over up to as many empty levels that are spread over fewer than ten atoms.", "run_times": ["r²SCAN and HSE06 on the channel's crystal (8 atoms): 8 s on 16 vCPUs (Intel Xeon).", "melt, quench and vibrations of the glass with PET-MAD, 6 runs (98 atoms): 1,811 to 2,428 s each on 4 vCPUs (AMD EPYC).", "r²SCAN relaxation of the glass in the DFT code, 6 runs (98 atoms): 125 to 551 s each on 16 vCPUs (AMD EPYC, Intel Xeon).", "levels of the glass in the DFT code, once with HSE06 and twice with dielectric-dependent PBE0, 6 runs (98 atoms): 196 to 336 s each on 16 vCPUs (AMD EPYC, Intel Xeon).", "melt and quench of the insulator on the channel with PET-MAD, 10 runs (278 atoms): 1,213 to 1,682 s each on 16 vCPUs (AMD EPYC).", "r²SCAN relaxation of the stack in the DFT code, 10 runs (374 atoms): 257 to 513 s each on 16 vCPUs (Intel Xeon)."]}